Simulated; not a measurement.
{"formula": "BaUBr6", "space_group": "Cc", "property": "effective masses", "method": {"name": "r²SCAN+rVV10 without spin–orbit coupling or phonons, as the bare bands' conductivity masses, averaged over each edge's carriers at 300 K", "program": "The DFT code and BoltzTraP2 26.3.1"}, "notes": ["A carrier's mass is the harmonic mean over directions.", "The distance to the next band is the least at one k-point, among the states within 0.1 eV of the edge.", "The masses are averaged over magnetic domains.", "The moments are held in their order, which a real crystal may have lost at 300 K. Another order, even of nearly the same energy, can halve or double a heavy mass.", "Values are capped at 50 mₑ. A heavier mass is only rough, and the interpolation's noise can make it far too light.", "In reality an actinide's 5f bands are much changed by spin–orbit coupling and by correlation, which are left out, so the figures for any edge that is made of them are only a rough guide.", "The remaining notes are on the crystal's structure and ground state.", "A partly filled 5f shell has several states in r²SCAN, and a calculation can end in one that is up to 0.1 eV per atom above the lowest, with another gap and another ranking of the magnetic orders.", "The ground state's moments on uranium are the spins alone, without the orbital moments that spin–orbit coupling brings. The real moments on uranium, and their order, may be quite different, or they may vanish.", "r²SCAN puts the filled 5f levels of uranium too high and the empty ones too low, so the real gap may be much wider than r²SCAN's, as it was by 1.5 to 2 eV in our tests of three dioxides.", "r²SCAN+rVV10 can choose the wrong magnetic order, or give one to a crystal that really has none."], "caution": "Some of these results are doubtful; see the notes after them.", "structure": {"cell": {"a": 7.825, "b": 12.887, "c": 12.254, "beta": 101.87}, "sites": [["Ba", "4a", 0, 0.0778, 0], ["U", "4a", 0.0288, 0.4178, 0.0857], ["Br", "4a", 0.0821, 0.4127, 0.457], ["Br", "4a", 0.1857, 0.2937, 0.9469], ["Br", "4a", 0.2038, 0.1236, 0.4487], ["Br", "4a", 0.3748, 0.448, 0.215], ["Br", "4a", 0.3551, 0.0559, 0.1944], ["Br", "4a", 0.459, 0.256, 0.6981]], "relaxed_in": "r²SCAN+rVV10", "starting_structure": "a guess, made by putting other elements into another crystal's structure, and relaxing or resizing it with learned potentials"}, "values": {"electron_mass_mₑ": "over 50", "electron_masses_by_direction_mₑ": {"along b": "over 50", "along a": "over 50", "normal to the ab plane": "over 50"}, "electron_density_of_states_mass_mₑ": 18, "effective_density_of_conduction_states_at_300_K_per_cm3": 1.9e+21, "distance_to_the_next_conduction_band_of_its_spin_eV": 0.0, "hole_mass_mₑ": "over 50", "hole_masses_by_direction_mₑ": {"along b": "over 50", "along a": "over 50", "normal to the ab plane": "over 50"}, "hole_density_of_states_mass_mₑ": 16, "effective_density_of_valence_states_at_300_K_per_cm3": 1.6e+21, "distance_to_the_next_valence_band_of_its_spin_eV": 0.0}, "ground_state": {"method": "r²SCAN+rVV10", "program": "dft", "energy_above_hull_meV_per_atom": 49, "magnetic_order": "antiferromagnetic", "kind_of_order_is_decided_in_this_method": false}, "notes_on_the_results": {"notes": ["Electrons: 270 mₑ along b, 330 along a and over 100000 normal to the ab plane, with a harmonic mean of 440. Their density-of-states mass, with all bands and valleys, is 17.6 mₑ. At the edge's own wavevector, the next band of its spin lies 0.01 eV higher. Among the states within 0.1 eV of the edge, that vertical distance falls to zero.", "Holes: 120 mₑ along b, 170 along a and over 100000 normal to the ab plane, with a harmonic mean of 210. Their density-of-states mass, with all bands and valleys, is 16.2 mₑ. At the edge's own wavevector, the next band of its spin lies 0.01 eV lower. Among the states within 0.1 eV of the edge, that vertical distance falls to zero.", "The gap of these bands, 0.97 eV, is well under HSE06's, 3.04, so their edges may be other states than the real ones, or have other shapes.", "The magnetic cell is twice as large as the crystal's primitive cell. That folds the bands, so the next band can be the same one, brought from another wavevector.", "The remaining notes are on the crystal's structure and ground state.", "The crystal's relaxation moved far from the starting structure.", "The crystal's strongest bonds, judged by their lengths, formed layers before its relaxation, and now form a three-dimensional network."], "on_the_method": {"known_error": "We have no test on magnets or on bands as narrow as its electrons' and holes', whose masses depend strongly on the functional, and whose real carriers often hop as small polarons."}}, "run_times": {"this_property": ["r²SCAN+rVV10 single point with band energies, 6 runs (32 atoms, 42 k-points, spin-polarised): from 3.5 min (bands at 24 k-points) to 29 min (bands at 160 k-points) on 16 vCPUs, summing to 88 min.", "BoltzTraP2, band interpolation and Boltzmann transport (32 atoms, 20 bands, 32 irreducible k-points): 4 s on 4 vCPUs (AMD EPYC).", "Together these used 24 vCPU-hours."]}}